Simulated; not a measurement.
{"formula": "Zr3N4", "space_group": "I-43d", "property": "surface energy and band edges", "of": {"face": "(1 0 0)", "terminations": ["Zr, with 2 N at 0.41 Å beneath it as cut", "2 N, with 2 Zr at 0.44 Å beneath it as cut"]}, "method": {"name": "r²SCAN on a slab", "program": "dft"}, "notes": ["The cut breaks 34.8 Zr–N (2.22 to 2.49 Å) bonds per nm², for the two new faces together.", "The slab's two sides differ, so its energy and stress are their means, and any pair of numbers is in the order of the terminations.", "The slab is bare and stoichiometric. A learned potential (PET-OMat) chose its cut.", "The remaining notes are on the crystal's structure and ground state.", "The measured crystal that matches it was made under high pressure, and may be only metastable at normal pressure.", "A real form can lie above another if it is made at high pressure or temperature. DFT can also misrank two forms, as r²SCAN puts rutile above anatase, and hcp Co above bcc."], "caution": "Some of these results are doubtful; see the notes after them.", "structure": {"cell": {"a": 6.776}, "sites": [["Zr", "12a", 0.375, 0, 0.25], ["N", "16c", 0.0647, 0.0647, 0.0647]], "relaxed_in": "r²SCAN", "starting_structure": "a measured one from the Crystallography Open Database", "slab": {"atoms": 84, "thickness_A": 20.3, "surface_cell": {"a": 6.78, "b": 6.78, "gamma": 90.0}}}, "values": {"mean_surface_energy_J_per_m2": null, "ionisation_energy_eV": null, "electron_affinity_eV": null}, "ground_state": {"method": "r²SCAN", "program": "dft", "energy_above_hull_meV_per_atom": 61, "magnetic_order": "none"}, "notes_on_the_results": {"notes": ["As cut, the slab has an electric field inside, from a polar cut or from charge that passes between its sides, and it wasn't relaxed. Another termination of this face needn't have one. Such a field tilts a slab's levels, and makes its energy depend on its thickness. So its figures are unreliable, and none is given as a value.", "The remaining notes are on the crystal's structure and ground state.", "The crystal lies 61 meV per atom above another structure of this formula, one from the Materials Project in space group Pnma.", "At its size, the gap in r²SCAN is typically 20 to 40% too narrow, by our tests, and can be under half the real one."], "on_the_method": {"known_error": "None applies, since it gives no value."}}, "run_times": {"this_property": ["The learned potential PET-OMat, first guess at the structure, which DFT may not use (14 atoms): 7 s on 4 vCPUs (AMD EPYC).", "The learned potential PET-OMat, screening and relaxations of candidate slabs, 3 runs (at most 128 atoms): from 1.7 min (1 face) to 2.8 min (8 faces) on 16 vCPUs (Intel Xeon), summing to 6.4 min.", "r²SCAN single point, 18 runs: from 12 s (14 atoms, 195 k-points) to 5.2 min (84 atoms, 60 k-points, cell with vacuum) on 16 vCPUs (AMD EPYC), summing to 26 min.", "r²SCAN single point, 5 runs: from 9 s (14 atoms, 72 k-points) to 1.7 min (14 atoms, 1,440 k-points) on 4 vCPUs (AMD EPYC), summing to 4.2 min.", "r²SCAN relaxation in a fixed cell, 6 runs (cell with vacuum): from 46 s (84 atoms, 6 k-points, 7 steps) to 3.6 min (140 atoms, 12 k-points, 6 steps) on 16 vCPUs, summing to 7.8 min.", "r²SCAN single point with band energies, 3 runs (cell with vacuum): from 72 s (84 atoms, 9 k-points, bands at 16 k-points) to 3.5 min (140 atoms, 15 k-points, bands at 14 k-points) on 16 vCPUs (AMD EPYC), summing to 6.8 min.", "r²SCAN single point with band energies, 2 runs (14 atoms, bands at 1 k-point): 6 s (4×4×4 k-mesh) and 7 s (5×5×5 k-mesh) on 4 vCPUs (AMD EPYC).", "HSE06 single point with band energies (14 atoms, 5×5×5 k-mesh, bands at 1 k-point): 34 s on 16 vCPUs (AMD EPYC).", "HSE06 single point, 3 runs (cell with vacuum): from 8.4 min (56 atoms, 4 k-points) to 97 min (84 atoms, 6 k-points) on 16 vCPUs (AMD EPYC), summing to 2.0 h.", "Together these used 45 vCPU-hours.", "These runs were for 6 cuts of its faces together."]}}